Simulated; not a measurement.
{"title": "Rh dissolved in Mo", "series": ["Guests in Mo, on the host's site", "Rh in elemental metals, on the host's site"], "method": "Plane-wave PAW DFT in our DFT code, in a neutral periodic cell of the ideal crystal, of fixed size, at 0 K, with no zero-point energy or spin–orbit coupling. The learned potential PET-OMat-S 1.0 proposed starting structures, and gives none of the values. r²SCAN relaxed them with quicker settings: a 2×2×2 k-mesh, a smearing of 0.2 eV, coarser grids, larger cores for a host's late metals, and plane waves that fade out around 390 eV. r²SCAN's energies are single points at those structures, on a 5×5×5 mesh (interpolated from a coarser one) with that cutoff at 450 eV and a search for lower electronic and magnetic states, and are extrapolated from a smearing of 0.1 eV to none. PBEsol, RPBE and optB86b-vdW gave single points on the coarse mesh, with spin only where r²SCAN has moments and with those structures stretched to each one's own lattice, and take r²SCAN's correction for the mesh.", "definitions": "A solution energy is that of putting one guest atom in the crystal, and is positive where that costs energy. The guest comes from face-centred cubic Rh. A removed host atom joins the host. A relaxation volume is by how much the defect would swell a free crystal, from the cell's pressure. The strain energy is roughly what that swelling would take off the solution energy, and hasn't been taken off. A route's highest saddle includes the making of any vacancy, and so is its activation energy in equilibrium, along its easiest direction. Routes and sites that aren't listed aren't compared, and may be lower.", "known_errors": "These solution energies haven't been checked against measurements. In metals, solutes' activation energies by vacancies were on average 6% off the measured ones, and their differences 74%. That misses our mark for the differences. In tests, a final mesh 1.6 times as dense moved 9 solution energies by 0.03 eV on average (0.9% of their size, and 0.06 eV at most). Cells of twice the size moved 15 solution energies by 0.05 eV on average (1.4% of their size, and 0.19 eV at most). VASP in our DFT code's place moved 9 solution energies by 0.01 eV on average (0.3% of their size, and 0.03 eV at most).", "host": {"name": "Mo", "structure": "body-centred cubic", "space_group": "Im-3m (229)", "r²SCAN lattice constants, Å": [3.151, 3.151, 3.151], "r²SCAN bulk modulus, GPa": 273, "supercell": "108 sites, at least 13.37 Å from their images"}, "sites": {"on the Mo site": {"solution energy, eV": {"r²SCAN": 0.59, "PBEsol": 0.52, "RPBE": 0.52, "optB86b-vdW": 0.49}, "agreement": "r²SCAN, PBEsol, RPBE and optB86b-vdW put it from 0.49 to 0.59 eV, a spread of 17% of r²SCAN's value.", "in r²SCAN": {"guest's nearest atoms' distances, Å": {"Mo": [2.76, 2.76, 2.76, 2.76, 2.77, 2.77, 2.77, 2.77, 3.09, 3.1, 3.1, 3.1, 3.1, 3.1]}, "guest's Bader charge, e": -0.96, "guest's Bader volume, Å³": 17.4, "guest's moment, μB": 0.0, "relaxation volume, Å³": -1.7, "those distances in the perfect crystal, Å": {"Mo": [2.73, 2.73, 2.73, 2.73, 2.73, 2.73, 2.73, 2.73, 3.15, 3.15, 3.15, 3.15, 3.15, 3.15]}, "guest's distance from the site, Å": 0.0, "largest move of a host atom, Å": 0.05, "strain energy of the fixed cell, eV": 0.0, "atoms around the guest (x y z from it, Å)": "Mo -1.60 -1.59 -1.60; Mo 1.60 -1.59 -1.60; Mo -1.60 -1.59 1.60; Mo 1.60 -1.59 1.60; Mo -1.60 1.60 -1.60; Mo 1.60 1.60 -1.60; Mo -1.60 1.60 1.60; Mo 1.60 1.60 1.60; Mo 0.00 -3.09 0.00; Mo 0.00 0.00 -3.10; Mo -3.10 0.00 0.00; Mo 0.00 3.10 0.00; Mo 3.10 0.00 0.00; Mo 0.00 0.00 3.10"}}}, "compared": {"each route's highest saddle over the guest on its lowest site, eV": {"by vacancies": {"r²SCAN": 3.88, "PBEsol": 3.67, "RPBE": 3.46, "optB86b-vdW": 3.56}}}, "run_times": ["r²SCAN relaxation of the perfect supercell, in our DFT code (108 atoms): 127 s on 16 vCPUs (AMD EPYC).", "r²SCAN single points at the full cutoff, on the fine mesh with a search for lower electronic states, and on the coarse mesh, in our DFT code (108 atoms): 882 s on 16 vCPUs (AMD EPYC).", "single points in PBEsol, RPBE, optB86b-vdW, in our DFT code, 2 runs (108 atoms): 174 to 272 s each on 8 vCPUs (AMD EPYC).", "relaxations of a reference crystal or molecule in each functional, in our DFT code, 4 runs (1 atoms): 5 to 12 s each on 8 vCPUs (AMD EPYC).", "a search for single sites' forms with the learned potential PET-OMat-S 1.0, which only proposes structures (108 atoms): 65 s on 4 vCPUs (AMD EPYC).", "r²SCAN relaxations of one site, in our DFT code (108 atoms): 832 s on 8 vCPUs (Intel Xeon).", "r²SCAN single points at the full cutoff, on the fine mesh with a search for lower electronic states, and on the coarse mesh, in our DFT code (108 atoms): 1,060 s on 32 vCPUs (AMD EPYC)."]}